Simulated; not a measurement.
{"formula": "LaPO4", "space_group": "P6_222", "property": "effective masses", "method": {"name": "r²SCAN without spin–orbit coupling or phonons, as the bare bands' conductivity masses, averaged over each edge's carriers at 300 K", "program": "The DFT code and BoltzTraP2 26.3.1"}, "notes": ["A carrier's mass is the harmonic mean over directions.", "The distance to the next band is the least at one k-point, among the states within 0.1 eV of the edge.", "A density-of-states mass gives the effective density of states at 300 K, and can lie under the conductivity mass where a band isn't parabolic.", "Values are capped at 50 mₑ. A heavier mass is only rough, and the interpolation's noise can make it far too light.", "The remaining notes are on the crystal's structure and ground state.", "A real form can lie above another if it is made at high pressure or temperature. DFT can also misrank two forms, as r²SCAN puts rutile above anatase, and hcp Co above bcc.", "The gap in r²SCAN is typically 20 to 30% too narrow, by our tests."], "caution": "Some of these results are doubtful; see the notes after them.", "structure": {"cell": {"a": 7.239, "c": 6.464}, "sites": [["La", "3c", 0.5, 0, 0], ["P", "3d", 0.5, 0, 0.5], ["O", "12k", 0.136, 0.4477, 0.3121]], "relaxed_in": "r²SCAN", "starting_structure": "a calculated one from the Materials Project"}, "values": {"electron_mass_mₑ": "over 50", "electron_masses_by_direction_mₑ": {"in the ab plane": "over 50", "along c": 27}, "electron_density_of_states_mass_mₑ": 26, "effective_density_of_conduction_states_at_300_K_per_cm3": 3.3e+21, "conduction_bottom_at": "A", "distance_to_the_next_conduction_band_eV": 0.0, "hole_mass_mₑ": 5.3, "hole_masses_by_direction_mₑ": {"in the ab plane": 5.3, "along c": 5.2}, "hole_density_of_states_mass_mₑ": 4.9, "effective_density_of_valence_states_at_300_K_per_cm3": 2.7e+20, "valence_top_at": "Γ", "distance_to_the_next_valence_band_eV": 0.03}, "ground_state": {"method": "r²SCAN", "program": "dft", "energy_above_hull_meV_per_atom": 36, "magnetic_order": "none"}, "notes_on_the_results": {"notes": ["Electrons, whose edge lies at A: 120 mₑ in the ab plane and 26.6 along c, with a harmonic mean of 55. Their density-of-states mass, with all bands and valleys, is 25.8 mₑ. At the edge's own wavevector, the next band lies 0.03 eV higher. Among the states within 0.1 eV of the edge, that vertical distance falls to zero.", "HSE06 puts the conduction bottom at Γ, so the electrons' masses may differ from these.", "The remaining notes are on the crystal's structure and ground state.", "The crystal lies 36 meV per atom above another structure of this formula, a measured one (COD 9001647) in space group P2_1/c."], "on_the_method": {"known_error": "We have no test on bands as narrow as its electrons' and holes', whose masses depend strongly on the functional, and whose real carriers often hop as small polarons."}}, "run_times": {"this_property": ["r²SCAN single point with band energies, 2 runs (18 atoms, 4×4×4 k-mesh): 16 s (bands at 5 k-points) and 17 s (bands at 28 k-points) on 4 vCPUs (AMD EPYC).", "r²SCAN single point with band energies, 3 runs (18 atoms, 4×4×4 k-mesh): from 18 s (bands at 103 k-points) to 34 s (bands at 320 k-points) on 16 vCPUs (AMD EPYC), summing to 81 s.", "BoltzTraP2, band interpolation and Boltzmann transport (18 atoms, 27 bands, 96 irreducible k-points): 9 s on 4 vCPUs (AMD EPYC).", "Together these used 24 vCPU-minutes."]}}